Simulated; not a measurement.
{"material": "amorphous TeO₂", "defect": "Ge in place of Te", "method": "These results are calculated by density functional theory, in the hybrid HSE06 unless a key names another functional. The film is modelled by 6 periodic cells, with no surface, which were chosen from 8 for a low energy and a wide gap. First the learned potential PET-MAD-S 1.6 quenched them from the melt at about 50 K/ps, with springs to keep hot anions from pairing. r²SCAN then aged each by keeping whichever of over 100 local disturbances lowered it, and r²SCAN+rVV10 relaxed it to zero stress. Plain r²SCAN then relaxed its atoms once more. Each site is a random Te atom of a cell. The film only relaxes about the defect, and isn't melted or annealed with it, so an impurity that was there during growth may be bonded otherwise. Our plane-wave PAW DFT code relaxed each charge at fixed volume and spin, first in r²SCAN (500 eV) from distorted starts and from the neighbouring charges' structures, and then in HSE06 (450 eV) from the best of those, at Γ. Spin–orbit coupling and zero-point motion are left out. Charged cells have Kumagai and Oba's correction, and vertical levels that of Gake et al., both in our own code, with the film's dielectric constants from perturbation theory in r²SCAN, at Γ in one to three of its cells.", "known_error": "In our tests, mostly on vacancies, H and main-group guests in oxides and nitrides, a site's thermodynamic level in HSE06 moved by 0.05 eV in VASP at the same structures (root mean square), by 0.2 in a cell four times as large, and by 0.2 with 60% more starts, which moved a mean of six sites by 0.1. Most hardly moved, and a few by 1 eV or more. Those starts moved HSE06's vertical levels by 0.4 eV, and formation energies in both HSE06 and r²SCAN by 0.2, apart from two sites in Si₃N₄. Where we compared them, HSE06's gaps of such cells lay from about 1.5 eV under measured ones (SiO₂ and AlN) to about 1 over (Nb₂O₅), so whether a level near an edge is in a real film's gap isn't settled.", "check_against_measurements": "In HSE06, eleven vertical levels in amorphous oxides were 0.9 eV from measured absorption, photoemission and detrapping energies (root mean square), which misses our bar of 0.6, though an absorption also has the attraction that these leave out. The error in a change was 1.2 eV, against 2.1 for predicting none. HSE06's thermodynamic levels in two silicate glasses failed against redox potentials in melts: under 80% of pairs were in order, and changes were worse than predicting none. A melt compensates each charge and these cells don't, and the errors follow the defect's charge, by about 1 eV for each unit.", "definitions": "A level is the Fermi level at which two relaxed charges are equal in energy, whatever barrier lies between them. A vertical level keeps the atoms of its first charge, and has no attraction between electron and hole. Each method's edges are its own highest filled and lowest empty levels of the same cell with nothing added. They can be tail states, and they and the film's own traps can lie on the miscoordinated atoms that a fast quench leaves. U is the level at which a charge gains an electron less that at which it loses one. It is given only at sites where every carrier is on or beside the defect, and the spin on the Ge changes in both steps with no bond between anions made or broken, so its mean needn't be the difference of the mean levels. A carrier counts as spread if under about half of it lies in a sphere of 15 atoms' volume. So small a cell can't hold a shallow, hydrogen-like state. A state with no unpaired electron is spin-restricted. Each method has its own state of each charge, which is the lowest that it found, except that one with a spread carrier has to be 0.7 eV lower to count, and one with a carrier trapped elsewhere 0.5 eV. Charges that weren't tried can be lower, as the film itself can trap further carriers. A bond is any contact within 0.45 Å of the covalent radii's sum that no third atom bridges at over 80°. Formation energies have the Fermi level at the method's own valence edge, and exchange atoms with Ge and trigonal Te. They leave out what the glass itself gained, where undoing the defect shows a gain. If the Ge held all the change, its formal valence would be the charge plus 4.", "charges_tried": ["+1", "0", "−1", "−2"], "sites": 6, "levels": [{"charges": "+1/0", "above_valence_edge_in_hse06_ev": {"mean": 0.64, "standard_deviation": 0.18, "sites": 6}, "below_conduction_edge_in_hse06_ev": {"mean": 3.28, "standard_deviation": 0.17, "sites": 6}, "above_valence_edge_by_site_in_hse06_ev": [0.81, 0.74, 0.76, 0.63, 0.61, 0.31], "above_valence_edge_in_r2scan_ev": {"mean": 0.28, "standard_deviation": 0.16, "sites": 6}, "notes_on_hse06": ["At all 6 sites a carrier lies mainly on the film's atoms beyond the defect's first neighbours at charge +1, in a trap that the film has anyway or that the defect made."]}, {"charges": "0/−1", "above_valence_edge_in_hse06_ev": {"mean": 2.95, "standard_deviation": 0.19, "sites": 6}, "below_conduction_edge_in_hse06_ev": {"mean": 0.97, "standard_deviation": 0.22, "sites": 6}, "above_valence_edge_by_site_in_hse06_ev": [2.79, 3.07, 2.79, 2.8, 3.23, 3.04], "above_valence_edge_where_all_carriers_are_on_or_beside_the_defect_in_hse06_ev": {"mean": 3.15, "standard_deviation": 0.11, "sites": 2}, "above_valence_edge_in_r2scan_ev": {"mean": 2.54, "standard_deviation": 0.31, "sites": 6}, "notes_on_hse06": ["At 4 of the 6 sites a carrier lies mainly on the film's atoms beyond the defect's first neighbours at charge −1, in a trap that the film has anyway or that the defect made."]}, {"charges": "−1/−2", "above_valence_edge_in_hse06_ev": {"mean": 1.78, "standard_deviation": 0.26, "sites": 6}, "below_conduction_edge_in_hse06_ev": {"mean": 2.14, "standard_deviation": 0.25, "sites": 6}, "above_valence_edge_by_site_in_hse06_ev": [2.1, 1.56, 1.39, 1.79, 1.88, 1.95], "above_valence_edge_where_all_carriers_are_on_or_beside_the_defect_in_hse06_ev": {"mean": 1.72, "standard_deviation": 0.23, "sites": 2}, "above_valence_edge_in_r2scan_ev": {"mean": 1.26, "standard_deviation": 0.2, "sites": 6}, "notes_on_hse06": ["At 4 of the 6 sites a carrier lies mainly on the film's atoms beyond the defect's first neighbours at charge −1 and −2, in a trap that the film has anyway or that the defect made."]}, {"charges": "0/−2", "above_valence_edge_in_hse06_ev": {"mean": 2.37, "standard_deviation": 0.17, "sites": 6}, "below_conduction_edge_in_hse06_ev": {"mean": 1.56, "standard_deviation": 0.18, "sites": 6}, "above_valence_edge_by_site_in_hse06_ev": [2.45, 2.31, 2.09, 2.29, 2.56, 2.49], "above_valence_edge_where_all_carriers_are_on_or_beside_the_defect_in_hse06_ev": {"mean": 2.44, "standard_deviation": 0.17, "sites": 2}, "above_valence_edge_in_r2scan_ev": {"mean": 1.9, "standard_deviation": 0.23, "sites": 6}, "notes_on_hse06": ["At 4 of the 6 sites a carrier lies mainly on the film's atoms beyond the defect's first neighbours at charge −2, in a trap that the film has anyway or that the defect made."]}], "vertical_levels": [{"from_charge": "−1", "to_charge": "0", "above_valence_edge_in_hse06_ev": {"mean": 0.3, "standard_deviation": 0.34, "sites": 2}, "below_conduction_edge_in_hse06_ev": {"mean": 3.59, "standard_deviation": 0.36, "sites": 2}, "above_valence_edge_by_site_in_hse06_ev": [null, 0.05, null, null, 0.54, null], "notes_on_hse06": ["At 4 of the 6 sites there is no value, as a carrier lay away from the defect, the orbital nearest the gap wasn't the defect's, the changed state wasn't found on it, or a calculation failed. The mean leaves such sites out."]}, {"from_charge": "−1", "to_charge": "−2", "above_valence_edge_in_hse06_ev": {"mean": 3.3, "standard_deviation": 0.25, "sites": 2}, "below_conduction_edge_in_hse06_ev": {"mean": 0.59, "standard_deviation": 0.26, "sites": 2}, "above_valence_edge_by_site_in_hse06_ev": [null, 3.13, null, null, 3.47, null], "notes_on_hse06": ["At 4 of the 6 sites there is no value, as a carrier lay away from the defect, the orbital nearest the gap wasn't the defect's, the changed state wasn't found on it, or a calculation failed. The mean leaves such sites out."]}, {"from_charge": "−2", "to_charge": "−1", "above_valence_edge_in_hse06_ev": {"mean": 0.21, "standard_deviation": 0.06, "sites": 2}, "below_conduction_edge_in_hse06_ev": {"mean": 3.67, "standard_deviation": 0.07, "sites": 2}, "above_valence_edge_by_site_in_hse06_ev": [null, 0.17, null, null, 0.25, null], "notes_on_hse06": ["At 4 of the 6 sites there is no value, as a carrier lay away from the defect, the orbital nearest the gap wasn't the defect's, the changed state wasn't found on it, or a calculation failed. The mean leaves such sites out."]}], "u_by_charge_in_hse06_ev": {"−1": {"mean": -1.43, "standard_deviation": 0.12, "sites": 2}}, "states_in_hse06": [{"charge": "+1", "sites_by_where_its_carriers_lie": {"some trapped elsewhere in the film": 6}, "sites_where_it_is_the_lowest_of_the_charges_tried_somewhere_in_the_gap": 6, "sites_by_unpaired_electrons": {"1": 6}, "sites_by_element_with_most_spin": {"Te": 6}, "spin_on_the_added_Ge_where_the_state_has_unpaired_electrons": {"mean": 0.0, "standard_deviation": 0.0, "sites": 6}, "bonds_of_the_added_Ge": {"O": {"mean_number": 4.0, "mean_length_angstrom": 1.76}}, "formation_energy_in_r2scan_ev": {"mean": -1.83, "standard_deviation": 0.19, "sites": 6}}, {"charge": "0", "sites_where_it_is_the_lowest_of_the_charges_tried_somewhere_in_the_gap": 6, "sites_by_unpaired_electrons": {"0": 6}, "bonds_of_the_added_Ge": {"O": {"mean_number": 4.0, "mean_length_angstrom": 1.76}}, "formation_energy_in_r2scan_ev": {"mean": -1.55, "standard_deviation": 0.35, "sites": 6}}, {"charge": "−1", "sites_by_where_its_carriers_lie": {"some trapped elsewhere in the film": 4, "on or beside the defect": 2}, "sites_where_it_is_the_lowest_of_the_charges_tried_somewhere_in_the_gap": 0, "sites_by_unpaired_electrons": {"1": 6}, "sites_by_element_with_most_spin": {"Te": 4, "Ge": 2}, "the_guests_spin_and_bonds_are_of": "the 2 of these sites with no carrier elsewhere", "spin_on_the_added_Ge_where_the_state_has_unpaired_electrons": {"mean": 0.54, "standard_deviation": 0.04, "sites": 2}, "bonds_of_the_added_Ge": {"O": {"mean_number": 3.0, "mean_length_angstrom": 1.8}}, "formation_energy_in_r2scan_ev": {"mean": 0.99, "standard_deviation": 0.36, "sites": 6}}, {"charge": "−2", "sites_by_where_its_carriers_lie": {"some trapped elsewhere in the film": 4, "on or beside the defect": 2}, "sites_where_it_is_the_lowest_of_the_charges_tried_somewhere_in_the_gap": 6, "sites_by_unpaired_electrons": {"0": 6}, "the_guests_spin_and_bonds_are_of": "the 2 of these sites with no carrier elsewhere", "bonds_of_the_added_Ge": {"O": {"mean_number": 3.0, "mean_length_angstrom": 1.92}}, "formation_energy_in_r2scan_ev": {"mean": 2.26, "standard_deviation": 0.35, "sites": 6}}], "film": {"cells": 6, "atoms_in_a_cell": {"O": 68, "Te": 34}, "atoms_of_all_its_cells_by_number_of_bonds_in_r2scan": {"O": {"1": 22, "2": 363, "3": 23}, "Te": {"3": 36, "4": 129, "5": 39}}, "density_in_r2scan_rvv10_g_per_cm3": 5.56, "static_dielectric_constant_in_r2scan": 26.13, "electronic_dielectric_constant_in_r2scan": 4.64, "gap_in_hse06_ev": 3.92, "gap_in_r2scan_ev": 3.1, "cells_found_to_trap_one_hole_stably_with_nothing_added_in_hse06": "6 of 6", "level_of_that_hole_above_valence_edge_in_hse06_ev": {"mean": 0.71, "standard_deviation": 0.07, "sites": 6}, "cells_found_to_trap_one_electron_stably_with_nothing_added_in_hse06": "6 of 6", "level_of_that_electron_above_valence_edge_in_hse06_ev": {"mean": 3.03, "standard_deviation": 0.13, "sites": 6}}, "run_times": ["a batch of r²SCAN relaxations in our DFT code, 182 runs (102 atoms): 14 to 691 s each on 16 vCPUs (AMD EPYC, Intel Xeon).", "a batch of HSE06 relaxations in our DFT code, 43 runs (102 atoms): 63 to 982 s each on 16 vCPUs (AMD EPYC).", "a batch of HSE06 single points in our DFT code, 2 runs (102 atoms): 190 to 208 s each on 16 vCPUs (AMD EPYC)."]}